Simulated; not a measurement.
{"formula": "VFe14Al", "space_group": "Cmmm", "property": "magnetocrystalline anisotropy and orbital moments", "method": {"name": "r²SCAN with spin–orbit coupling, in the projected form, by second variation, summed by tetrahedra, without the spins' canting", "program": "dft", "known_error": "On 20 ferromagnetic metals in our tests, given their measured structures and orders, it had the measured easy direction for 16 and the anisotropy constant within a factor of two for 10, but another order can reverse its sign. r²SCAN has no unique form for spins that can tilt. On 60 random magnets with small cells, in the DFT code but with smearing, older PAW data and coarser k-meshes, the spin–orbit part in its multicollinear form, which we trust less, differed from the projected form's by a median of 21%, and had the other sign for 6."}, "notes": ["In the calculated order, spins are parallel out to 2.45 Å, and opposed in all of the Fe3–V pairs at 2.49 Å and in none of the Fe4–Fe5 pairs at 2.50 Å. An element's sites are numbered as they come in the structure. The real crystal's pattern can be another.", "The anisotropy field is 2K/M, the magnetic hardness is √(K/μ₀M²), and the bound on the energy product is for a coercivity as large as that field.", "The anisotropy is for 0 K, and includes the dipolar energy. We haven't tested the orbital moments against measurements.", "The remaining notes are on the crystal's structure and ground state.", "r²SCAN puts the magnetic metals Cr, Fe and Co too low in energy beside many of their compounds, so one that has been made can seem unstable, most of all where that element is among its competing phases.", "r²SCAN can give a metal moments that are too large, or that the real one lacks, and can choose the wrong order."], "values": {"anisotropy_constant_MJ_per_m3": 0.3, "anisotropy_energy_meV_per_magnetic_atom": 0.023, "easy_axis": "c", "hard_axis": "b", "direction_is_clear_of_the_k_point_error": true, "anisotropy_field_T": 0.36, "magnetic_hardness_parameter": 0.3, "bound_on_the_energy_product_kJ_per_m3": 487, "spin_magnetisation_T": 2.05, "orbital_moments_μB": {"spins along c": {"V": -0.026, "Fe1": 0.048, "Fe2": 0.047, "Fe3": 0.046, "Fe4": 0.049, "Fe5": 0.05, "Fe6": 0.051, "Al": -0.002}, "spins along a": {"V": -0.027, "Fe1": 0.049, "Fe2": 0.049, "Fe3": 0.05, "Fe4": 0.048, "Fe5": 0.048, "Fe6": 0.049, "Al": -0.003}}}, "structure": {"cell": {"a": 5.844, "b": 8.076, "c": 8.076}, "sites": [["V", "2a", 0, 0, 0], ["Fe", "2c", 0.5, 0, 0.5], ["Fe", "2d", 0, 0, 0.5], ["Fe", "4e", 0.25, 0.25, 0], ["Fe", "4f", 0.25, 0.25, 0.5], ["Fe", "8n", 0, 0.254, 0.2489], ["Fe", "8o", 0.2456, 0, 0.2543], ["Al", "2b", 0.5, 0, 0]], "relaxed_in": "r²SCAN", "starting_structure": "a calculated one from the Alexandria database"}, "ground_state": {"method": "r²SCAN", "program": "dft", "energy_above_hull_meV_per_atom": 16, "magnetic_order": "ferrimagnetic"}, "notes_on_the_results": {"notes": ["Spin–orbit coupling is added to the collinear state by second variation. In r²SCAN the spin moments within atomic spheres are V −1.77, Fe1 2.83, Fe2 2.72, Fe3 2.55, Fe4 2.79, Fe5 2.72, Fe6 2.67, Al −0.12 μB. The magnetic atoms are taken to be those of V, Fe1, Fe2, Fe3, Fe4, Fe5 and Fe6.", "The easiest direction is c. Spins along a cost 0.0234 meV per magnetic atom more, and along b, the hardest, 0.0323. The barrier between the first two is K = 0.296 MJ/m³, to within about 0.025 from the k-points and how they are summed.", "In meV per magnetic atom, the energy along a less that along c is made of +0.0350 from spin–orbit coupling in second variation with smearing, +0.0040 from removing the smearing and −0.0155 from the dipolar fields between the atoms (without a sample's shape). Half the change in each element's spin–orbit energy is V −0.0004, Fe +0.0350, Al +0.0001. That splits what two elements cause together equally between them, and would add up to the first part if second order were exact.", "Orbital moments are means over a site's atoms, projected on orthogonalised (Löwdin) atomic orbitals, in second variation, and positive where parallel to the atom's spin.", "The dipolar part is summed over the spin density of the run without spin–orbit coupling. It leaves out each atom's field on itself, taking an atom to be all the points that lie nearest to it. With touching spheres as the atoms, it would be −0.0152 meV per magnetic atom, in place of −0.0155.", "In its projected form, r²SCAN sees the spin density only along the direction that is being tested, so a tilt of the spins away from that direction has no exchange field. Symmetry lets the spins cant when they lie along some of these directions. The projected form leaves out the energy of that canting, which can exceed the whole anisotropy, and reverse its sign.", "The finest k-mesh has 2,048 points. The directions' energies are summed on it by tetrahedra, which have no smearing but converge more slowly with the k-mesh. The density, the spin and orbital moments and the elements' shares have a Gaussian smearing of 0.1 eV. The PAW data and the cutoff, of 561 eV, are the defaults of the DFT code."]}, "run_times": {"this_property": ["r²SCAN single point (16 atoms, 256 k-points, spin-polarised): 29 s on 8 vCPUs (Intel Xeon).", "NumPy and SciPy, dipolar sum over the spin density: 5 s on 8 vCPUs (Intel Xeon).", "r²SCAN single point with force-theorem magnetic anisotropy, continued from the converged state (16 atoms, 256 k-points, 2,048-point k-mesh for the non-self-consistent bands, spin-polarised): 6.8 min on 8 vCPUs (Intel Xeon).", "Together these used 59 vCPU-minutes."]}}